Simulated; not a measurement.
{"formula": "Sc3Mo2Ge4", "space_group": "Pnma", "property": "relaxed structure and formation energy", "method": {"name": "r²SCAN", "program": "dft", "known_error": "On alloys and other crystals with few anions or none in our tests, it missed measured formation enthalpies by 0.05 eV per atom and volumes by 1.5% on average. Its competing phases and elements may have used any of our builds. Put on one zero, their energies agreed within 0.13 meV per atom in nine of ten, but about one magnetic run in fifty ended in another state."}, "notes": ["A learned potential took the relaxation's first steps, and DFT finished it. No distortion of lower symmetry was looked for, except any that an order of spins or orbitals brings, so the crystal may be unstable against one.", "The hull is built from a list of measured and predicted phases of these elements, in the same method. Most of those were relaxed by a learned potential and then loosely by DFT, which in a few left the potential's cell as it was.", "In our tests the cohesive energies of 22 transition metals missed by 0.4 eV per atom on average, and a compound carries its elements' errors in proportion.", "The states at the Fermi level are averaged over about 0.1 eV.", "A label such as Sc1 counts that element's sites, in the structure's order.", "The formation energy is relative to hcp Sc (ferromagnetic in r²SCAN, unlike the real metal; the moments lower that metal by about 40 meV per Sc atom), bcc Mo and diamond Ge.", "Our list of phases has no other structure of this formula, so none was compared.", "The relaxed crystal is itself among the listed phases, one from the Materials Project."], "values": {"formation_energy_eV_per_atom": -0.645, "energy_above_hull_meV_per_atom": 44, "cohesive_energy_eV_per_atom": 4.96, "band_gap_eV": 0.0, "states_at_fermi_level_per_eV_per_atom": 0.59, "unenhanced_sommerfeld_coefficient_mJ_per_K2_per_mol_of_atoms": 1.4, "density_g_per_cm3": 6.59, "volume_Å3_per_atom": 17.27, "magnetic_order": "none", "dimensions_of_bonding": 3, "is_polar": false, "nearest_neighbours_Å": {"Ge–Ge": 2.51, "Mo–Ge": 2.55, "Sc–Ge": 2.69}, "neighbours": {"Sc1": "6 Ge at 2.69 to 2.78 Å, 4 Mo at 3.01 Å and 4 Sc (2 at 3.30 and 2 at 3.32 Å)", "Sc2": "7 Ge at 2.77 to 2.94 Å, 2 Mo at 3.18 and 3.38 Å and 5 Sc at 3.30 to 3.57 Å", "Mo": "6 Ge at 2.55 to 2.76 Å, 4 Sc (2 at 3.01, 1 at 3.18 and 1 at 3.38 Å) and 1 Mo at 3.34 Å", "Ge1": "1 Ge at 2.51 Å, 4 Mo (2 at 2.59 and 2 at 2.65 Å) and 4 Sc (2 at 2.70 and 2 at 2.92 Å)", "Ge2": "1 Ge at 2.51 Å, 6 Sc at 2.69 to 2.90 Å and 2 Mo at 2.76 Å", "Ge3": "3 Mo (1 at 2.55, 1 at 2.58 and 1 at 2.70 Å), 1 Ge at 2.67 Å and 5 Sc at 2.77 to 2.94 Å"}, "lowest_mixture_of_other_formulas": [{"formula": "Sc2Mo3Ge4", "space_group": "Pnma", "share_of_atoms": 0.667, "formation_energy_eV_per_atom": -0.572, "structure_is_from": "the Materials Project"}, {"formula": "Sc5Ge4", "space_group": "Pnma", "share_of_atoms": 0.333, "formation_energy_eV_per_atom": -0.927, "structure_is_from": "the Materials Project"}], "energy_above_that_mixture_meV_per_atom": 44}, "structure": {"cell": {"a": 6.81, "b": 13.097, "c": 6.971}, "sites": [["Sc", "4c", 0.1698, 0.25, 0.0089], ["Sc", "8d", 0.0055, 0.0936, 0.6737], ["Mo", "8d", 0.1549, 0.6224, 0.8242], ["Ge", "4c", 0.0488, 0.25, 0.3777], ["Ge", "4c", 0.3043, 0.25, 0.6365], ["Ge", "8d", 0.1778, 0.0384, 0.0368]], "relaxed_in": "r²SCAN", "before_relaxation": {"source": "a calculated one from the Materials Cloud three-dimensional crystals database, as copied in the data set Massive Atomic Diversity", "space_group": "Pnma", "cell": {"a": 6.755, "b": 12.996, "c": 6.909}, "sites": [["Sc", "4c", 0.1693, 0.25, 0.0089], ["Sc", "8d", 0.0057, 0.0931, 0.6729], ["Mo", "8d", 0.1555, 0.6229, 0.8253], ["Ge", "4c", 0.0472, 0.25, 0.3791], ["Ge", "4c", 0.3054, 0.25, 0.6385], ["Ge", "8d", 0.1778, 0.0383, 0.0371]]}}, "notes_on_the_results": {"notes": ["No lower state came from starting with parallel or opposed spins."]}, "run_times": {"relaxation_and_ground_state": ["The learned potential PET-MAD, first guess at the structure, which DFT may not use (36 atoms): 20 s on 4 vCPUs (AMD EPYC).", "r²SCAN single point, 13 runs: from 14 s (36 atoms, 75 k-points, light settings) to 2.0 min (72 atoms, 32 k-points, spin-polarised, light settings) on 16 vCPUs (AMD EPYC), summing to 8.3 min.", "r²SCAN relaxation (36 atoms, 64 k-points, 5 steps): 42 s on 16 vCPUs (AMD EPYC).", "r²SCAN single point with band energies (36 atoms, 72 k-points, bands at 107 k-points): 71 s on 16 vCPUs (AMD EPYC).", "Together these used 2.7 vCPU-hours."]}}